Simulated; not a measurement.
{"material": "amorphous SiO₂/largely crystalline HfO₂ with an oxide layer of 75% Dy and 25% Y", "family": "dipole layers between amorphous silica and largely crystalline hafnia", "design": {"dopant": "Y", "codopant": "Dy", "share": 75}, "added_cations_1e14_per_cm2": {"Dy": 5.44, "Y": 1.81}, "method": "Learned potentials made this structure. NEP89 quenched the two films, and PET-MAD relaxed them, and then, with every mass set to 25 u, melted the middle of the stack at 5000 K, held it at 3200 K for 4.5 ps, cooled it to 1400 K in 9 ps and then to 100 K, and relaxed it. r²SCAN in our DFT code at 500 eV (PAW, Γ point, dipole correction) then relaxed it for up to 12 steps, towards 0.12 eV/Å. Atoms tagged 0 stayed where the potentials put them, and those tagged 2 moved as one body. The undoped stacks' and crystalline oxides' values were calculated beforehand in our DFT code, with the same PAW files. A threshold shift is the vacuum step of a blank, which is the same stack with a layer of HfO₂, less this stack's. The learned potential is poor for open 4f shells, so it melted Y in place of Dy, and only the DFT relaxation tells the two apart. There Dy is trivalent, with its 4f electrons held in the core, so their levels are left out of the gap.", "check_against_measurements": "This method missed its check: for six elements, differences between mean shifts were 0.32 V off, where 0.25 was allowed and predicting no change gives 0.44. That supports a large change's direction, and not its size. The other quantities are unchecked. Measured with Dy alone, in other stacks: about −0.25 V from a 1 nm cap, of which an unknown share reached the interface (Van Elshocht et al., Journal of Vacuum Science and Technology B 27, 209, 2009). Measured with Y alone, in other stacks: −0.14 V for 0.1 nm of its oxide, and −0.22 V for 0.7 nm (Zheng et al., IEEE Transactions on Electron Devices, 2022).", "limits": "There is no silicon channel, gate metal or fixed charge, and the layer was put at the interface by hand. The potentials have no explicit long-range electrostatics. PET-MAD's energies favour large dipoles more than r²SCAN's do, so it probably exaggerates differences between layers. The slab's free faces can set its gap. The melt's height is fixed by an assumed volume for each oxide, which the added thickness mostly repeats.", "note": "This is one small glass. Its step scatters from glass to glass by 0.6 to 1.2 V, depending on the layer, so only the mean of many is a prediction. A state's shares are as our DFT code divides it among the atoms, and another division would give other shares.", "caution": "Some of these results are doubtful; see the notes after them.", "zero_of_the_shifts": "The blank only adds HfO₂ to HfO₂, which should shift nothing, yet its vacuum step lies 0.26 ± 0.05 V from that of the stack with no layer, for an unknown cause. So the zero of these shifts is unsure by about that much, and those from the blank were mostly more negative than the measured ones.", "threshold_shift_of_all_cells_V": {"mean": -0.321, "standard_error": 0.068, "cells": 128, "mean_from_the_stack_with_no_layer": -0.056}, "r2SCAN": {"vacuum_step_hafnia_less_silica_eV": -1.763, "slab_gap_eV": 3.83, "highest_filled_state_shares": {"O": 0.95, "Si": 0.03, "Hf": 0.0, "Y": 0.0, "Dy": 0.01}, "lowest_empty_state_shares": {"O": 0.41, "Si": 0.0, "Hf": 0.56, "Y": 0.01, "Dy": 0.02}, "threshold_shift_V": 0.14, "largest_force_left_eV_per_angstrom": 0.074, "dopants": {"Dy": {"effective_coordination_number": 5.49, "oxygen_bond_angstrom": 2.278, "share_of_its_oxygens_on_Si": 0.38, "share_of_its_oxygens_on_Hf": 0.58}, "Y": {"effective_coordination_number": 4.78, "oxygen_bond_angstrom": 2.25, "share_of_its_oxygens_on_Si": 0.44, "share_of_its_oxygens_on_Hf": 0.56}}, "Si_O_Si_bridges": 42, "oxygens_on_one_Si": 12, "O_O_bonds": 0}, "structure_from_the_learned_potentials": {"cell_angstrom": [10.5, 10.5, 29.0], "elements": "O Si O Si O O O Si Si Si Si O O O O O O O Si O O O O O O O O Si Si O O O Si Si Si Si O O O O O Si O Si Si O O Si O O O Si Si Si O O Si O O O O O O O O O O Si Si O O Si O O O O Hf O Hf O Hf O O O O O O O Hf O O O O Hf O Hf Hf Hf Hf Hf O O O O O O O O Hf Hf O O O O O O O O Hf Hf O O Hf O Hf O O Hf O Hf O Hf O O Hf O Hf O Hf Hf O Hf O O O O O O Y O Dy O O O O O Dy O Dy Dy Y Dy O Dy", "tags": "11100011011101111000110011011101001011001111000111100000000100000100000112211211111112122112122122112222121111211122211212222222211211212212112211111111111111111111", "positions_angstrom": [[5.663, 4.159, 11.438], [2.068, 3.924, 14.02], [6.183, 2.913, 9.209], [8.991, 2.382, 6.302], [5.299, 9.043, 7.202], [9.316, 6.219, 5.216], [8.034, 3.154, 16.037], [7.608, 0.68, 11.75], [4.609, 7.704, 7.785], [2.22, 5.076, 11.286], [3.285, 2.027, 15.902], [1.781, 10.444, 10.168], [9.418, 9.768, 7.564], [7.946, 1.604, 13.082], [7.113, 5.331, 9.702], [3.016, 5.198, 14.495], [4.52, 5.071, 9.259], [3.86, 3.095, 8.09], [1.38, 1.75, 6.661], [6.755, 5.609, 5.209], [2.873, 2.495, 14.361], [4.594, 7.677, 9.432], [10.026, 8.776, 5.216], [5.055, 3.831, 5.95], [2.951, 0.406, 15.991], [8.073, 1.589, 10.368], [8.08, 2.36, 7.656], [4.284, 7.404, 11.035], [9.931, 5.924, 11.381], [9.3, 7.349, 11.89], [10.437, 7.407, 7.414], [0.66, 9.234, 12.244], [5.292, 5.45, 5.883], [2.692, 6.386, 6.234], [2.741, 1.027, 9.389], [8.342, 5.941, 8.842], [3.555, 5.952, 11.447], [9.622, 5.651, 9.796], [0.071, 2.704, 6.575], [8.96, 0.892, 5.598], [2.051, 4.435, 9.804], [2.118, 9.706, 11.533], [9.467, 4.735, 12.329], [9.761, 8.828, 11.426], [9.948, 10.167, 6.066], [8.339, 5.241, 7.401], [8.464, 3.611, 5.383], [7.265, 1.737, 8.921], [8.59, 9.876, 11.738], [1.024, 6.115, 11.533], [2.715, 0.133, 12.72], [4.161, 2.634, 6.568], [5.199, 0.071, 7.717], [8.218, 5.172, 5.782], [0.951, 0.298, 6.063], [2.693, 2.35, 5.896], [10.4, 7.28, 5.783], [2.547, 5.174, 7.327], [3.906, 0.121, 8.695], [10.201, 8.743, 9.863], [8.208, 7.57, 8.683], [5.4, 6.366, 7.25], [3.919, 6.022, 5.199], [6.625, 0.3, 8.424], [1.715, 1.569, 8.225], [3.371, 1.967, 10.505], [4.995, 1.237, 6.59], [9.597, 8.398, 8.414], [3.162, 4.442, 8.654], [3.12, 7.67, 7.128], [1.366, 6.71, 5.382], [5.822, 4.356, 9.851], [3.143, 8.323, 15.278], [1.732, 9.714, 23.796], [1.733, 6.216, 23.801], [0.123, 9.757, 15.89], [4.378, 4.303, 19.493], [1.73, 2.714, 23.797], [8.044, 3.976, 17.806], [10.17, 4.358, 18.056], [6.568, 0.748, 18.805], [2.738, 9.73, 19.575], [2.472, 7.519, 18.132], [4.736, 6.215, 20.032], [0.42, 1.121, 18.165], [4.137, 4.466, 21.787], [0.004, 9.698, 20.12], [9.386, 4.472, 21.786], [2.882, 7.965, 23.372], [5.402, 9.852, 20.148], [2.901, 2.687, 19.617], [9.39, 7.964, 21.788], [4.695, 0.613, 18.071], [2.879, 0.964, 23.37], [6.657, 0.967, 21.984], [3.016, 6.558, 16.063], [0.296, 9.714, 22.267], [5.547, 6.216, 22.272], [4.048, 8.107, 19.542], [9.102, 8.014, 19.731], [9.383, 0.971, 21.784], [1.412, 4.466, 21.982], [9.423, 9.718, 23.735], [9.421, 2.719, 23.737], [5.407, 2.462, 20.036], [9.424, 6.216, 23.743], [7.001, 8.264, 16.079], [2.255, 2.803, 16.833], [0.79, 6.182, 18.217], [1.24, 3.081, 18.485], [6.661, 4.467, 21.981], [1.005, 6.244, 16.221], [0.179, 2.637, 20.203], [5.07, 8.188, 17.893], [4.133, 0.966, 21.787], [6.984, 6.216, 23.8], [4.174, 9.717, 23.745], [5.0, 6.134, 15.963], [6.421, 2.016, 15.066], [8.128, 0.966, 23.369], [6.971, 0.519, 16.816], [4.174, 6.214, 23.74], [8.133, 7.965, 23.371], [1.416, 7.965, 21.981], [2.879, 4.464, 23.371], [6.98, 2.718, 23.798], [6.664, 7.964, 21.983], [5.543, 2.717, 22.271], [6.982, 9.715, 23.798], [9.624, 1.014, 19.698], [4.814, 2.458, 16.19], [5.544, 9.715, 22.272], [10.497, 6.515, 20.062], [6.115, 4.587, 18.286], [0.294, 2.716, 22.268], [5.462, 0.433, 14.434], [8.131, 4.466, 23.37], [1.408, 0.965, 21.98], [3.766, 0.915, 19.797], [0.296, 6.217, 22.271], [2.428, 4.922, 18.603], [6.479, 6.727, 17.28], [4.139, 7.972, 21.79], [4.17, 2.716, 23.739], [5.659, 3.138, 13.659], [6.034, 0.545, 11.595], [2.269, 3.892, 12.387], [8.196, 9.986, 18.982], [9.241, 5.001, 14.897], [7.372, 5.141, 13.829], [5.267, 5.529, 13.466], [5.458, 7.3, 12.111], [10.104, 8.055, 17.958], [7.514, 7.178, 19.012], [8.041, 2.181, 18.96], [8.197, 5.716, 16.765], [4.37, 1.668, 12.39], [3.088, 8.454, 11.376], [1.724, 9.783, 14.501], [1.257, 9.564, 17.9], [7.614, 3.625, 12.272], [8.613, 9.473, 16.69], [0.574, 3.949, 14.523], [5.031, 9.709, 16.147]]}, "structure_after_r2SCAN": {"cell_angstrom": [10.5, 10.5, 29.0], "elements": "O Si O Si O O O Si Si Si Si O O O O O O O Si O O O O O O O O Si Si O O O Si Si Si Si O O O O O Si O Si Si O O Si O O O Si Si Si O O Si O O O O O O O O O O Si Si O O Si O O O O Hf O Hf O Hf O O O O O O O Hf O O O O Hf O Hf Hf Hf Hf Hf O O O O O O O O Hf Hf O O O O O O O O Hf Hf O O Hf O Hf O O Hf O Hf O Hf O O Hf O Hf O Hf Hf O Hf O O O O O O Y O Dy O O O O O Dy O Dy Dy Y Dy O Dy", "tags": "11100011011101111000110011011101001011001111000111100000000100000100000112211211111112122112122122112222121111211122211212222222211211212212112211111111111111111111", "positions_angstrom": [[5.67, 4.195, 11.422], [1.971, 3.781, 13.922], [6.189, 2.914, 9.213], [8.991, 2.382, 6.302], [5.299, 9.043, 7.202], [9.316, 6.219, 5.216], [7.946, 3.03, 15.897], [7.562, 0.632, 11.678], [4.609, 7.704, 7.785], [2.165, 5.055, 11.26], [3.269, 1.879, 15.731], [1.758, 10.408, 10.109], [9.418, 9.768, 7.564], [7.867, 1.525, 13.041], [7.108, 5.338, 9.688], [2.868, 5.073, 14.408], [4.515, 5.072, 9.256], [3.86, 3.095, 8.09], [1.38, 1.75, 6.661], [6.755, 5.609, 5.209], [2.856, 2.401, 14.211], [4.593, 7.655, 9.43], [10.026, 8.776, 5.216], [5.055, 3.831, 5.95], [2.909, 0.269, 15.754], [8.079, 1.57, 10.35], [8.08, 2.36, 7.656], [4.245, 7.356, 11.023], [9.905, 5.904, 11.377], [9.254, 7.32, 11.886], [10.437, 7.407, 7.414], [0.618, 9.201, 12.197], [5.292, 5.45, 5.883], [2.692, 6.386, 6.234], [2.725, 1.011, 9.375], [8.342, 5.941, 8.842], [3.52, 5.896, 11.448], [9.618, 5.634, 9.792], [0.071, 2.704, 6.575], [8.96, 0.892, 5.598], [2.019, 4.449, 9.767], [2.079, 9.648, 11.459], [9.45, 4.715, 12.328], [9.718, 8.791, 11.402], [9.948, 10.167, 6.066], [8.339, 5.241, 7.401], [8.464, 3.611, 5.383], [7.264, 1.736, 8.91], [8.544, 9.829, 11.71], [0.993, 6.122, 11.532], [2.698, 0.046, 12.646], [4.161, 2.634, 6.568], [5.199, 0.071, 7.717], [8.218, 5.172, 5.782], [0.951, 0.298, 6.063], [2.693, 2.35, 5.896], [10.4, 7.28, 5.783], [2.547, 5.174, 7.327], [3.906, 0.121, 8.695], [10.203, 8.714, 9.861], [8.208, 7.57, 8.683], [5.4, 6.366, 7.25], [3.919, 6.022, 5.199], [6.625, 0.3, 8.424], [1.715, 1.569, 8.225], [3.333, 1.962, 10.487], [4.995, 1.237, 6.59], [9.597, 8.398, 8.414], [3.162, 4.442, 8.654], [3.12, 7.67, 7.128], [1.366, 6.71, 5.382], [5.823, 4.363, 9.838], [3.046, 8.17, 15.127], [1.535, 9.623, 23.549], [1.536, 6.125, 23.553], [0.015, 9.622, 15.731], [4.199, 4.219, 19.232], [1.533, 2.622, 23.55], [7.908, 3.871, 17.628], [10.046, 4.244, 17.803], [6.411, 0.609, 18.549], [2.59, 9.661, 19.36], [2.27, 7.425, 17.956], [4.541, 6.122, 19.783], [0.253, 1.031, 17.933], [3.94, 4.375, 21.54], [-0.158, 9.602, 19.862], [9.19, 4.38, 21.538], [2.686, 7.874, 23.125], [5.24, 9.755, 19.908], [2.707, 2.617, 19.436], [9.193, 7.873, 21.54], [4.553, 0.468, 17.824], [2.682, 0.873, 23.122], [6.461, 0.876, 21.736], [2.871, 6.422, 15.942], [0.1, 9.623, 22.02], [5.351, 6.124, 22.024], [3.881, 8.028, 19.307], [8.906, 7.919, 19.506], [9.186, 0.879, 21.537], [1.215, 4.375, 21.735], [9.226, 9.627, 23.488], [9.224, 2.627, 23.489], [5.224, 2.36, 19.782], [9.228, 6.125, 23.495], [6.857, 8.109, 15.866], [2.237, 2.602, 16.7], [0.59, 6.075, 17.989], [1.094, 2.951, 18.239], [6.465, 4.376, 21.734], [0.8, 6.164, 15.986], [-0.005, 2.551, 19.955], [4.887, 8.048, 17.655], [3.936, 0.874, 21.539], [6.787, 6.124, 23.552], [3.977, 9.626, 23.497], [4.848, 5.992, 15.794], [6.409, 1.874, 14.901], [7.932, 0.875, 23.121], [6.867, 0.359, 16.58], [3.977, 6.122, 23.493], [7.936, 7.874, 23.124], [1.22, 7.874, 21.734], [2.682, 4.372, 23.124], [6.784, 2.627, 23.551], [6.467, 7.873, 21.735], [5.347, 2.626, 22.023], [6.786, 9.623, 23.55], [9.452, 0.931, 19.454], [4.79, 2.318, 16.03], [5.348, 9.624, 22.024], [10.301, 6.398, 19.83], [5.968, 4.5, 18.078], [0.097, 2.625, 22.02], [5.389, 0.339, 14.221], [7.934, 4.375, 23.123], [1.211, 0.874, 21.733], [3.614, 0.851, 19.538], [0.099, 6.126, 22.024], [2.308, 4.836, 18.267], [6.327, 6.591, 17.093], [3.942, 7.88, 21.542], [3.974, 2.624, 23.492], [5.632, 3.063, 13.562], [6.004, 0.49, 11.457], [2.115, 3.825, 12.295], [8.044, 9.856, 18.746], [9.276, 4.954, 14.817], [7.336, 5.082, 13.792], [5.227, 5.462, 13.432], [5.391, 7.281, 12.126], [9.911, 7.923, 17.739], [7.305, 7.097, 18.837], [7.86, 2.06, 18.742], [8.081, 5.625, 16.637], [4.344, 1.565, 12.344], [2.997, 8.362, 11.303], [1.639, 9.636, 14.368], [1.059, 9.439, 17.76], [7.585, 3.589, 12.243], [8.489, 9.309, 16.459], [0.496, 3.704, 14.484], [4.918, 9.545, 15.878]]}, "notes_on_the_results": {"known_limit": "Where our DFT code holds a lanthanide's 4f shell in the core, it uses pslibrary's PAW files with an added f projector. That projector was set by agreement with VASP, so a repeat in VASP isn't wholly independent. "}, "run_times": ["melt and quench of 2 cells with the learned potential PET-MAD, 64 runs (164 atoms): 2,912 to 4,964 s each on 4 vCPUs (AMD EPYC, Intel Xeon).", "r²SCAN relaxation in our DFT code, 128 runs (164 atoms): 131 to 1,145 s each on 16 vCPUs (AMD EPYC, Intel Xeon).", "HSE06 single point in our DFT code, 4 runs (164 atoms): 548 to 1,209 s each on 16 vCPUs (AMD EPYC, Intel Xeon)."]}